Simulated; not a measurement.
{"film": "amorphous In–Ga–Zn oxide (In:Ga:Zn = 5:1:6)", "defect": "one added H", "method": "Plane-wave PAW DFT in VASP 6.6.1, with the potentials In_d, Ga_d_GW, Zn, O and H, at 450 eV, in a periodic amorphous cell of about 72 metal atoms, made self-consistent at the one k-point (¼, ¼, ¼). Each run begins with a rough one in PBEsol, which in a charged cell gives a BRMIX warning, as it starts from neutral atoms. Every run is a single point at a structure that r²SCAN relaxed in our DFT code, in a cell that a learned potential had quenched. A defect's structure is a minimum from a search about one site. It needn't be the lowest there, nor its charge the stable one. The cell has one defect for about 100 O, and a uniform background cancels any charge. Its O are matched to the perfect film's by the least movement, which also names any vacant site, and a distance from the defect is from the nearest of that site and its H. r²SCAN and LAK are meta-GGAs, and HSE06 is a screened hybrid. A quadrupole coupling, as NMR sees it, is C_Q = eQV_zz/h, where V_zz is the largest principal value in size of the electric field gradient at the nucleus, with the atoms at rest and no spin. η is that tensor's asymmetry, from 0 to 1, and near 1 the sign of C_Q means little. Q is 2.85783 for ²H, −25.58 for ¹⁷O, 772 for ¹¹⁵In, 107 for ⁷¹Ga and 122 for ⁶⁷Zn, in mb (Pyykkö, Mol. Phys. 116, 1328, 2018), the last good to 8%. The cores are frozen, so their polarisation is left out. The atoms described are any H, any hydroxyl's O, the nearest metal to any H on metal and, where electrons are trapped, the nearby metal or pair of metals whose spheres gain most s electrons in r²SCAN. Beside an H, those must also match the metals that hold the electrons in our DFT code. If that leaves no O or no metal, the most changed one is added, which is that within 4 Å whose 1s level the defect moves most, up or down. In, Ga and Zn count as bonded to O within 2.65, 2.35 and 2.5 Å, and to H within 2.45, 2.2 and 2.25, and H to O within 1.3.", "film's_making": "The film is modelled by 7 cubic, periodic and stoichiometric cells of 162 atoms, with no surface and no hydrogen of their own. A learned potential cooled each from a melt, at 10 K/ps from 1,900 to 700 K, at no pressure. 1 more of this film's cells was dropped for beginning to crystallise. r²SCAN relaxed the cells to zero pressure, though a cube keeps a shear stress of about 1 GPa, and aged them: it put a vacancy (neutral, and +2) or a proton at each O, or a hydride beside each metal atom, relaxed, undid that and relaxed again, and kept any form that was over 0.04 eV lower with no O–O or metal–metal bond. A wider search can still find lower ones. A sputtered or ALD film isn't made so, and its structure may differ.", "known_errors": "Against PySCF's r²SCAN with all electrons in 11 small molecules, the gradients at In, Ga and Zn were on average 10 to 12% too small with the usual potentials, and 2 to 4% with semicore ones, which free the next s and p shells. With either they were about 4% too small at O, and 3% too large at H. In four cells of amorphous InGaZnO₄, semicore potentials raised In's by 10%, Ga's by 9% and Zn's by 4%. No value here is corrected for that. In five defects' cells with the usual potentials, a cutoff of 600 eV or four k-points moved an element's in r²SCAN by under 1% on average. No larger cell was tried, and no second code has repeated a film.", "lab_check": "Against seven measured couplings of Zn, Ga and O in crystalline oxides and hydroxides, r²SCAN's median miss was 20%, which misses our bar of 15%, LAK's 20% and HSE06's 18%. r²SCAN's were 20 to 26% too small at three Ga, 43% at the one Zn, and up to 17% too large at three O. With semicore potentials, which we tried afterwards, its median miss was 18%. We found none at In or H, or in a film.", "series": "Quadrupole couplings: added H atoms in amorphous In–Ga–Zn oxide (In:Ga:Zn = 5:1:6)", "cell": {"name": "cell 5, site 76", "atoms_with_no_defect": "In30 Ga6 Zn36 O90", "side_Å": 12.78, "film's_density_g/cm³": 6.14}, "charge": "−1", "hydrogen_is": "a hydroxyl", "atoms_within_4_Å_of_the_defect_or_described_below,_by_their_numbers_in_this_cell,_xyz_in_Å": "H 162: 0.00 0.00 0.00; O 96: -0.38 0.88 0.19; O 95: 0.31 -1.70 0.34; Zn 51: 0.24 -1.53 -1.67; Zn 67: -1.36 0.48 1.86; Zn 44: 1.26 1.62 1.36; O 100: 2.53 0.33 0.72; In 9: -0.36 2.64 -1.07; Zn 59: 2.68 0.01 -1.17; Ga 30: -1.24 -2.44 1.10; O 124: 0.18 1.11 2.86; O 76: -1.44 -1.07 -2.54; In 3: 2.27 -1.81 1.24; O 99: 1.65 -0.53 -2.72; O 140: -2.02 -1.33 2.36; O 157: -3.17 0.88 1.18; O 141: 1.58 3.18 0.27; O 74: -2.38 2.10 -1.83; O 116: -2.25 -2.91 -0.36; O 94: 3.10 -2.04 -0.69; Zn 65: -1.97 0.68 -3.18; Zn 54: -3.03 -1.72 -1.64; In 20: 1.17 1.72 -3.35; Zn 50: -3.72 1.23 -0.65", "about_this_form": ["In r²SCAN this form's highest filled level lies over the conduction edge or within 0.3 eV of it, so in a larger cell the band may take its electrons.", "Its H is bonded as at charge +1, and metals nearby trap the two further electrons. Except in Ga-rich films with no In, such forms nearly always lie over their site's form at +1 in HSE06, even with the Fermi level at the conduction edge.", "The film doesn't go back once this defect is undone, so its changes include a lasting rearrangement."], "nuclei": [{"nucleus": "²H of atom 162", "is": "a hydroxyl's H", "neighbours_(and_how_many_O_each_metal_has)": "nearest O at 0.979 and 1.76 Å; its O has Zn at 1.98 Å (4 O), Zn at 2.15 Å (4 O), In at 2.16 Å (5 O)", "C_Q_MHz": {"r²SCAN": 0.251, "LAK": 0.25, "HSE06": 0.253}, "η": {"r²SCAN": 0.03, "LAK": 0.03, "HSE06": 0.03}}, {"nucleus": "¹⁷O of atom 96", "is": "a hydroxyl's O", "neighbours_(and_how_many_O_each_metal_has)": "Zn at 1.98 Å (4 O), Zn at 2.15 Å (4 O), In at 2.16 Å (5 O); H at 0.979 Å", "from_the_defect_Å": 0.98, "in_the_perfect_film": "In at 2.09 Å (5 O), Zn at 2.15 Å (4 O), Zn at 2.16 Å (5 O), In at 2.26 Å (6 O)", "moved_from_there_Å": 1.96, "in_the_perfect_film_in_r²SCAN": {"C_Q_MHz": 4.57, "η": 0.8}, "C_Q_MHz": {"r²SCAN": -5.65, "LAK": -5.96, "HSE06": -5.76}, "η": {"r²SCAN": 0.66, "LAK": 0.56, "HSE06": 0.65}}, {"nucleus": "¹¹⁵In of atom 20", "is": "a metal with a share of the trapped electrons", "neighbours": "O at 2.07, 2.16, 2.24 and 2.38 Å; nearest metal In at 2.90 Å", "from_the_defect_Å": 3.94, "in_the_perfect_film": "O at 2.07, 2.16, 2.16, 2.26, 2.28 and 2.32 Å; nearest metal Zn at 2.90 Å", "moved_from_there_Å": 0.36, "s_electrons_gained_in_r²SCAN": 0.15, "in_the_perfect_film_in_r²SCAN": {"C_Q_MHz": 187, "η": 0.41}, "C_Q_MHz": {"r²SCAN": -308, "LAK": -326, "HSE06": -332}, "η": {"r²SCAN": 0.33, "LAK": 0.31, "HSE06": 0.34}}, {"nucleus": "¹¹⁵In of atom 9", "is": "a metal with a share of the trapped electrons", "neighbours": "O at 2.11, 2.16, 2.22, 2.34 and 2.42 Å; nearest metal In at 2.90 Å", "from_the_defect_Å": 2.87, "in_the_perfect_film": "O at 2.07, 2.09, 2.15, 2.20 and 2.29 Å; nearest metal In at 3.05 Å", "moved_from_there_Å": 0.28, "s_electrons_gained_in_r²SCAN": 0.04, "in_the_perfect_film_in_r²SCAN": {"C_Q_MHz": -243, "η": 0.48}, "C_Q_MHz": {"r²SCAN": 182, "LAK": 190, "HSE06": 196}, "η": {"r²SCAN": 0.75, "LAK": 0.61, "HSE06": 0.69}}], "other_atoms_within_4_Å": {"columns": "the atom (and its neighbours), its distance from the defect in Å, C_Q in MHz in the perfect film in r²SCAN, the same here in r²SCAN, LAK and HSE06, and η here in r²SCAN", "rows": ["O 95 (InGaZn, was InGaZn2) 1.76 1.88 4.87 4.65 5.06 0.10", "Zn 51 (4 O) 2.27 21.6 8.3 8.4 8.3 0.32", "Zn 67 (4 O) 2.35 26.0 29.1 29.5 29.4 0.61", "Zn 44 (4 O, was 3 O) 2.46 57.9 32.3 33.1 33.0 0.47", "O 100 (InZn3) 2.65 1.53 -1.49 -1.50 -1.45 0.83", "Zn 59 (4 O, was 5 O) 2.93 24.9 37.4 37.9 37.8 0.46", "Ga 30 (4 O) 2.95 -10.3 -8.6 -8.6 -9.1 0.74", "O 124 (Zn4) 3.08 2.41 1.58 -1.61 1.57 0.97", "O 76 (Zn4) 3.11 0.50 -1.47 -1.38 -1.55 0.55", "In 3 (5 O) 3.16 184 247 244 267 0.74", "O 99 (In2Zn2, was In3Zn) 3.22 1.77 -2.51 -2.44 -2.64 0.41", "O 140 (InGaZn2) 3.38 -3.89 -4.25 -4.04 -4.47 0.75", "O 157 (InZn3) 3.50 -2.81 3.39 3.23 3.46 0.78", "O 141 (InZn3) 3.56 2.48 -1.74 -1.64 -1.73 0.81", "O 74 (In2Zn2) 3.67 -1.82 -1.67 -1.49 -1.78 0.59", "O 116 (InGaZn) 3.70 4.71 5.16 4.79 5.41 0.27", "O 94 (In2Zn2) 3.77 4.23 3.77 3.52 3.98 0.69", "Zn 65 (4 O) 3.80 16.7 15.2 15.6 15.5 0.39", "Zn 54 (4 O) 3.85 20.5 20.5 20.8 20.8 0.66", "Zn 50 (4 O) 3.97 22.4 19.1 19.6 19.5 0.12"]}, "run_times": ["r²SCAN ground state, with core levels and field gradients, in VASP, 2 runs (162 to 163 atoms): 504 to 611 s each on 16 vCPUs (AMD EPYC, Intel Xeon).", "LAK ground state, with core levels and field gradients, in VASP (163 atoms): 588 s on 16 vCPUs (AMD EPYC).", "HSE06 ground state, with core levels and field gradients, in VASP (163 atoms): 3,052 s on 16 vCPUs (AMD EPYC)."]}